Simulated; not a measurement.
{"title": "Zr dissolved in RhSi", "series": ["Guests in RhSi, on the Rh site", "Guests in RhSi, on the Si site", "Zr in silicides, on a metal's site", "Zr in silicides, on a non-metal's site"], "method": "Plane-wave PAW DFT in our DFT code, in a neutral periodic cell of the ideal crystal, of fixed size, at 0 K, with no zero-point energy or spin–orbit coupling. The learned potential PET-OMat-S 1.0 proposed starting structures, and gives none of the values. r²SCAN relaxed them with quicker settings: a 2×2×2 k-mesh, a smearing of 0.2 eV, coarser grids, larger cores for a host's late metals, and plane waves that fade out around 390 eV. r²SCAN's energies are single points at those structures, on a 6×6×5 mesh (interpolated from a coarser one) with that cutoff at 450 eV and a search for lower electronic and magnetic states, and are extrapolated from a smearing of 0.1 eV to none. PBEsol, RPBE and optB86b-vdW gave single points on the coarse mesh, with spin only where r²SCAN has moments and with those structures stretched to each one's own lattice, and take r²SCAN's correction for the mesh.", "definitions": "A solution energy is that of putting one guest atom in the crystal, and is positive where that costs energy. The guest comes from hexagonal close-packed Zr. A removed host atom goes to a reservoir at either of two limits. Each is where the host meets that pure element (face-centred cubic Rh; diamond-cubic Si) or, if that comes first, where the other element's vacancies cost nothing. Each method has its own limits, which are named as in r²SCAN. These are outer bounds, which ignore antisites, the host's other compounds and any that the guest would form. A relaxation volume is by how much the defect would swell the crystal at a fixed shape (which the bulk modulus also assumes), from the cell's pressure. The strain energy is roughly what that swelling would take off the solution energy, and hasn't been taken off. A route's highest saddle includes the making of any vacancy, and so is its activation energy in equilibrium, along its easiest direction. Routes and sites that aren't listed aren't compared, and may be lower.", "known_errors": "These solution energies haven't been checked against measurements. In compounds, activation energies were on average 51% off the measured ones, and 9 of 10 were too high. That misses our mark for the values. In tests, a final mesh 1.6 times as dense moved 9 solution energies by 0.03 eV on average (0.9% of their size, and 0.06 eV at most). Cells of twice the size moved 15 solution energies by 0.05 eV on average (1.4% of their size, and 0.19 eV at most). VASP in our DFT code's place moved 9 solution energies by 0.01 eV on average (0.3% of their size, and 0.03 eV at most).", "doubts": ["Some of these results are doubtful; see the notes after them."], "host": {"name": "RhSi", "structure": "MnP type", "space_group": "Pnma (62)", "r²SCAN lattice constants, Å": [5.545, 3.092, 6.376], "r²SCAN bulk modulus, GPa": 218, "supercell": "96 sites, at least 11.26 Å from their images", "formation energy, eV per atom": {"r²SCAN": -0.85, "PBEsol": -0.88, "RPBE": -0.79, "optB86b-vdW": -0.78}, "r²SCAN mean Bader charges, e": {"Rh": -0.81, "Si": 0.81}, "r²SCAN chemical potentials, in eV from the pure elements'": {"Rh-rich": {"Rh": 0.0, "Si": -1.69}, "Si-rich": {"Rh": -1.69, "Si": 0.0}}}, "sites": {"on the Rh site": {"solution energy, eV": {"against pure Rh": {"r²SCAN": 1.73, "PBEsol": 1.73, "RPBE": 1.54, "optB86b-vdW": 1.5}, "Rh-rich": {"r²SCAN": 1.73, "PBEsol": 1.73, "RPBE": 1.54, "optB86b-vdW": 1.5}, "Si-rich": {"r²SCAN": 0.04, "PBEsol": -0.04, "RPBE": -0.04, "optB86b-vdW": -0.07}}, "agreement": "r²SCAN, PBEsol, RPBE and optB86b-vdW put its value against pure Rh from 1.50 to 1.73 eV, a spread of 13% of r²SCAN's value.", "in r²SCAN": {"guest's nearest atoms' distances, Å": {"Si": [2.62, 2.62, 2.63, 2.67, 2.67, 2.69], "Rh": [2.8, 2.84, 2.84, 2.85, 3.08, 3.08]}, "guest's Bader charge, e": 1.59, "guest's Bader volume, Å³": 12.2, "guest's moment, μB": 0.0, "relaxation volume, Å³": 10.9, "those distances in the perfect crystal, Å": {"Si": [2.41, 2.41, 2.42, 2.47, 2.51, 2.51], "Rh": [2.84, 2.84, 3.01, 3.01, 3.09, 3.09]}, "guest's distance from the site, Å": 0.16, "largest move of a host atom, Å": 0.33, "strain energy of the fixed cell, eV": 0.06, "atoms around the guest (x y z from it, Å)": "Si -1.04 -1.57 1.83; Si -1.04 1.57 1.83; Si -1.99 0.00 -1.73; Si 1.89 -1.70 -0.83; Si 1.89 1.70 -0.83; Si 0.95 0.00 2.51; Rh 2.71 0.00 0.69; Rh -0.03 -1.52 -2.39; Rh -0.03 1.53 -2.39; Rh -2.76 0.00 0.71; Rh 0.03 -3.07 0.19; Rh 0.03 3.07 0.19"}}, "on the Si site": {"solution energy, eV": {"against pure Si": {"r²SCAN": 1.47, "PBEsol": 1.75, "RPBE": 1.4, "optB86b-vdW": 1.35}, "Rh-rich": {"r²SCAN": -0.23, "PBEsol": -0.02, "RPBE": -0.18, "optB86b-vdW": -0.22}, "Si-rich": {"r²SCAN": 1.47, "PBEsol": 1.75, "RPBE": 1.4, "optB86b-vdW": 1.35}}, "agreement": "r²SCAN, PBEsol, RPBE and optB86b-vdW put its value against pure Si from 1.35 to 1.75 eV, a spread of 27% of r²SCAN's value.", "in r²SCAN": {"guest's nearest atoms' distances, Å": {"Rh": [2.54, 2.54, 2.6, 2.6, 2.62, 2.69], "Si": [2.83, 2.83, 3.19, 3.19]}, "guest's Bader charge, e": 1.72, "guest's Bader volume, Å³": 12.1, "guest's moment, μB": 0.0, "relaxation volume, Å³": 11.1, "those distances in the perfect crystal, Å": {"Rh": [2.41, 2.41, 2.42, 2.47, 2.51, 2.51], "Si": [2.66, 2.66, 3.09, 3.09]}, "guest's distance from the site, Å": 0.24, "largest move of a host atom, Å": 0.28, "strain energy of the fixed cell, eV": 0.06, "atoms around the guest (x y z from it, Å)": "Rh -1.14 -1.81 1.36; Rh -1.14 1.81 1.36; Rh 1.73 -1.80 0.72; Rh 1.73 1.80 0.72; Rh 1.76 0.00 -1.94; Rh -1.08 0.00 -2.46; Si -2.15 1.58 -0.94; Si -2.15 -1.58 -0.94; Si -0.06 3.18 -0.25; Si -0.06 -3.18 -0.25; Si 2.67 0.00 2.11; Si 0.68 -1.58 2.95; Si 0.68 1.59 2.95"}}}, "compared": {"Rh-rich": {"lowest of these sites": {"r²SCAN": "Si site", "PBEsol": "Si site", "RPBE": "Si site", "optB86b-vdW": "Si site"}, "each route's highest saddle over the guest on its lowest site, eV": {"by Rh vacancies": {"r²SCAN": 7.2, "PBEsol": 6.9, "RPBE": 6.51, "optB86b-vdW": 6.62}}}, "Si-rich": {"lowest of these sites": {"r²SCAN": "Rh site", "PBEsol": "Rh site", "RPBE": "Rh site", "optB86b-vdW": "Rh site"}, "each route's highest saddle over the guest on its lowest site, eV": {"by Rh vacancies": {"r²SCAN": 3.55, "PBEsol": 3.39, "RPBE": 3.22, "optB86b-vdW": 3.34}}}}, "notes_on_the_results": {"doubts": ["In r²SCAN the guest and a vacancy on the Rh sites still attract by 0.24 eV when 4.48 Å apart. If that comes from the cell's size, that site's solution, binding and activation energies are off by up to as much.", "The route by Rh vacancies has doubts, which its own record lists."]}, "run_times": ["r²SCAN relaxation of the perfect supercell, in our DFT code (96 atoms): 36 s on 16 vCPUs (AMD EPYC).", "r²SCAN single points at the full cutoff, on the fine mesh with a search for lower electronic states, and on the coarse mesh, in our DFT code, 3 runs (96 atoms): 29 to 65 s each on one H100.", "single points in PBEsol, RPBE, optB86b-vdW, in our DFT code, 3 runs (96 atoms): 8 to 12 s each on one H100.", "relaxations of a reference crystal or molecule in each functional, in our DFT code, 8 runs (1 to 8 atoms): 6 to 69 s each on 8 vCPUs (AMD EPYC).", "a search for single sites' forms with the learned potential PET-OMat-S 1.0, which only proposes structures, 2 runs (96 atoms): 41 to 43 s each on 4 vCPUs (Intel Xeon).", "r²SCAN relaxations of one site, in our DFT code, 2 runs (96 atoms): 46 to 58 s each on 8 vCPUs (AMD EPYC 9755, Intel Xeon 6975P-C)."]}